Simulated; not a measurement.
{"property": "core-level binding energies and their shifts (XPS)", "surface": "bare monoclinic HfO₂(001)", "species": "NH3 (ammonia), adsorbed whole. Its N is bonded to 1 Hf of the surface. It donates 1 hydrogen bond.", "structure_from": "r²SCAN+rVV10 in our DFT code relaxed it, after a search with a learned potential. It's the lowest structure found in which the adsorbate stays whole, and its reactions, which may lead lower, weren't searched for. In that functional it lies at -1.64 eV from the clean slab and the free adsorbate.", "series": ["Core levels after adsorption of the hydrides of C, N, O and F on bare monoclinic HfO₂(001), changing the element", "Core levels after adsorption of the hydrides of group 15 on bare monoclinic HfO₂(001), changing the element", "Core levels after adsorption of NHx on bare monoclinic HfO₂(001), changing the number of H", "Core levels after adsorption of NH3 on bare HfO₂, changing its form and face", "Core levels after adsorption of NH3 on monoclinic HfO₂(001), changing how the surface is ended"], "slab": "The slab was cut from the bulk crystal, with 4 trilayers, of which the lowest is held. Its back is bare and relaxed. Here its cell has 64 O, 32 Hf, N and 3 H in all, on 1.06 nm², which makes 0.95 of the added species per nm². The clean face is metastable, as a rearranged form of a slab of 96 atoms lies about 0.4 eV lower in r²SCAN+rVV10.", "definition": "A binding energy is the energy that takes one electron out of that atom's core shell, with the other electrons relaxed and the nuclei held, as in the main line of an X-ray photoelectron spectrum (XPS). It counts from the clean face's vacuum level, with the substrate's own lines held where they are on the clean face, as spectra are aligned in practice. A measured spectrum counts from the sample's Fermi level, and so lies several eV lower, so it's the distances between the lines here, the substrate's included, that compare with one. A shift is this line less the other, so that a positive one is a higher binding energy. Its initial-state part is the change in the depth of the shell's Kohn–Sham level without a hole, and its final-state part is the rest, which is negative where the hole is better screened. Satellites, multiplets and vibrations are left out.", "method": "Plane-wave PAW DFT in VASP 6.6.1, in r²SCAN, HSE06 and PBEsol, all on that one structure, with a cutoff of 450 eV, real-space projectors, Gaussian smearing of 0.05 eV, the Γ point, and the Coulomb kernel cut off across the vacuum. The PAW files are O, Hf_sv_GW, N_GW and H. Each energy is the difference of two self-consistent total energies, with and without the hole (ΔSCF). The hole is spherical and has no spin, and the rest of the core is frozen. The runs have no spin. The electron leaves the slab. Our own classical correction turns the thin slab, with a hole in every cell, into a thick solid with one hole. It treats the hole as a charge in a layered dielectric (after Komsa and Pasquarello, Phys. Rev. Lett. 110, 095505, 2013), whose permittivity is the slab's own answer to a field in r²SCAN. With a hole the bands' fillings are held, with few or no empty bands, so VASP's warnings of too few bands and of their order are expected. The energy is minimised until a step gains under 3 meV, or for at most 16 steps (twice, if those still gain over 30), in PBEsol from the ground state's orbitals, and then in each other functional from the last one's. That aims at the state which grows out of the ground state, though where the hole pulls an empty level down, electrons can drift into it. Charges are Bader's, from critic2, and count the hole's own. They're only a rough guide to a shift, since a hole makes its atom's basin swell, and the border between two atoms of one element moves easily. So a species' gain of Bader electrons overstates what the hole draws from the slab, most of all where its atom is bonded to the surface. A bond here is a distance within about 0.4 Å of the sum of two covalent radii.", "scale": "The calculation gives only differences, so each functional is made to match one measured line of each element, which no shift depends on: N 1s at 405.52 eV in NH3 gas (as given by Jana and Herbert, 2023); Hf 4f7/2 at 14.2 eV from the Fermi level in hafnium (as given by the X-Ray Data Booklet), with HSE06 made to match r²SCAN on HfCl4 gas instead; O 1s at 539.9 eV in H2O gas (as given by Ozaki et al., 2016). ", "known_errors": "Our lab check was on OH, water and small molecules on oxides, half of them on TiO₂. r²SCAN missed 14 measured shifts between two lines of one element in one sample by 0.30 eV on average, or 11% of their mean size (HSE06 by 0.31 eV and PBEsol by 0.29 eV), and by 1.1 at most, and had the right sign in 14 of the 14 of 0.2 eV or more. It missed 4 distances between lines of unlike elements by 0.34 eV on average, or 0.16% (HSE06 by 0.26 eV and PBEsol by 0.53 eV), and by 0.5 at most. That met our own marks. It had no case like this one, with such a species on this sort of substrate, so these values' errors may be larger. A transition metal's own line in a compound is less sure: r²SCAN missed 6 measured shifts of Ti, Cr, Fe and Co between gases by 0.45 eV on average, or 18% (HSE06 by 0.30 eV). The scale of Hf is set in a metallic crystal, and carries over to other materials less well. On such scales r²SCAN's binding energies of gases were off from measurements by -0.1 to +0.1 eV for Sn, -1.2 to -0.3 eV for Ti, -1.1 to -0.3 eV for Cr, +0.3 to +0.4 eV for Fe and +0.2 to +0.9 eV for Co (at most 0.3%), and no other element was tested. A distance between such a line and another element's has that error too, and shifts between like compounds should be surer. On the molecules by which we chose the PAW files, r²SCAN's shifts differed on average from those of all-electron PySCF, whose whole core relaxes, by 0.04 eV for N (1%; 8 molecules; 0.02 eV in the final-state part alone), 0.04 eV for Hf (2%; 3 molecules; 0.25 eV in the final-state part alone) and 0.03 eV for O (2%; 8 molecules; 0.05 eV in the final-state part alone). In tests on a few insulators and semiconductors, a line moved by 0.03 eV on average and 0.16 at most with the holes twice as far apart, at the same coverage (21 holes, in PBEsol); by 0.03 eV on average and 0.10 at most with a thicker slab (9 holes, in PBEsol); by 0.01 eV on average and 0.08 at most with a finer k-mesh (15 holes, in PBEsol); by 0.03 eV on average and 0.13 at most with a cutoff of 600 eV and exact projectors (9 holes, in r²SCAN). Between our thin slabs of one compound, the distance of the substrate's own lines from each other varies by up to about 0.4 eV (0.7 in SrTiO₃). No shift of a surface species from a free molecule was checked against measurements, and such a one also has the error of the face's vacuum level. The lines are for this coverage, and include the field of the species in the other cells. In three PBEsol tests outside metals, a quarter of the coverage moved a line by 0.14 to 0.37 eV, or 14 to 27% of the species' change to the vacuum level. A line also depends on its structure: bonds 0.02 Å shorter moved one molecule's Hf 4f by 0.22 eV.", "substrate": {"about": "Its own lines are of a hole on one atom near the clean slab's middle, which is only 5 Å under its outermost atoms, moved by their initial-state shifts to the mean of that element's atoms there.", "binding_energy_eV": {"Hf 4f7/2": {"r²SCAN": 22.11, "HSE06": 22.1, "PBEsol": 21.76}, "O 1s": {"r²SCAN": 536.05, "HSE06": 536.04, "PBEsol": 536.18}}, "standard_deviation_of_those_atoms'_levels_in_r²SCAN_eV": {"Hf": 0.02, "O": 0.19}, "electronic_permittivity_in_the_slab's_middle_in_r²SCAN": 4.2, "change_of_the_vacuum_level_from_the_clean_face's_in_r²SCAN_eV": -0.76}, "lines": [{"line": "N 1s", "atom": "N1", "which_is": "N in NH3, bonded to 3 H, and to Hf of the surface", "atoms_like_it_with_itself": 1, "bond_lengths_ang": {"H": [1.02, 1.02, 1.02], "surface Hf": [2.35]}, "hydrogen_bonds": ["donated to O, 2.12 Å from the H"], "height_over_the_clean_face's_outermost_heavy_atom_ang": 1.1, "binding_energy_eV": {"r²SCAN": 406.02, "HSE06": 406.07, "PBEsol": 405.93}, "shifts": [{"from": "free NH3's N bonded to 3 H", "eV": {"r²SCAN": 0.5, "HSE06": 0.55, "PBEsol": 0.41}, "initial-state_part_in_r²SCAN_eV": 2.5, "final-state_part_in_r²SCAN_eV": -2.0}], "in_r²SCAN": {"bader_charge_without_and_with_the_hole_e": [-1.34, -1.41], "species'_gain_of_bader_electrons_with_the_hole": 0.2, "correction_for_the_hole's_images_already_included_eV": 3.18}}, {"line": "Hf 4f7/2", "atom": "Hf2", "which_is": "surface Hf bonded to 5 O, and to N of the species", "atoms_like_it_with_itself": 1, "bond_lengths_ang": {"O": [1.99, 2.03, 2.06, 2.13, 2.31], "species N": [2.35]}, "height_over_the_clean_face's_outermost_heavy_atom_ang": -0.8, "binding_energy_eV": {"r²SCAN": 22.13, "HSE06": 22.12, "PBEsol": 21.78}, "shifts": [{"from": "the substrate's own line", "eV": {"r²SCAN": 0.02, "HSE06": 0.02, "PBEsol": 0.03}, "initial-state_part_in_r²SCAN_eV": -0.16, "final-state_part_in_r²SCAN_eV": 0.18}], "in_r²SCAN": {"bader_charge_without_and_with_the_hole_e": [2.6, 2.73], "correction_for_the_hole's_images_already_included_eV": 2.86}}], "agreement_of_the_functionals": {"shifts_whose_sign_they_agree_on": 1, "shifts_whose_sign_they_disagree_on": 0, "other_shifts_within_0.1_eV_of_zero_in_one_or_more": 1, "their_mean_span": "0.08 eV, or 30% of the shifts' mean size"}, "clean_face's_top_atoms'_binding_energies_in_r²SCAN_eV": ["Hf bonded to 5 O, 0.9 Å deep: 22.14", "Hf bonded to 6 O, 1.1 Å deep: 21.97"], "structure": {"about": "In Å, with z along the outward normal. The atoms with lines are numbered, and the rest of the species and the slab's nearest atoms follow.", "cell_ang": [[10.179, 0.0, 0.0], [0.0, 10.368, 0.0], [0.0, 0.0, 22.0]], "atoms": ["N1 0.00 0.00 0.00", "Hf2 0.74 1.09 -1.94", "H 0.09 -1.02 0.01", "H 0.60 0.35 0.74", "H -0.96 0.26 0.23", "O 2.01 2.42 -2.73", "O -0.45 2.51 -1.12", "O -0.02 -0.41 -3.13", "O -0.43 -2.76 -1.10", "O 2.42 -0.12 -1.44", "O -0.37 2.11 -3.69", "O -2.77 -0.13 -1.39", "Hf -1.60 -1.50 -2.25", "Hf 1.12 3.24 -4.56", "O 2.75 -0.75 -4.15", "Hf -1.61 3.70 -2.23", "Hf -1.14 0.66 -4.95"]}, "run_times": ["the ground state of a slab in VASP, in PBEsol and then r²SCAN and then HSE06, with its answer to a field (100 atoms): 1,760 s on 16 vCPUs (Intel Xeon).", "a core hole of a slab in VASP, in PBEsol and then r²SCAN and then HSE06, 2 runs (100 atoms): 1,130 to 1,356 s each on 16 vCPUs (AMD EPYC, Intel Xeon)."]}